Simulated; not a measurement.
{"formula": "C6H9IO4", "space_group": "P2_12_12_1", "property": "electric field gradients and quadrupole couplings", "method": {"name": "r²SCAN+rVV10", "program": "dft", "known_error": "In our tests on 74 crystals, 83 quadrupole couplings of various elements lay typically 10% from the measured ones, and within 25% four times in five, though small ones can be far off."}, "notes": ["The gradients are for atoms at rest. Vzz is the tensor's principal value of largest size. A coupling is the size of eQVzz/h, for the isotope's tabulated quadrupole moment Q (Stone, IAEA, INDC(NDS)-0833, 2021). A site's number counts its element's sites in the structure's order.", "Spin–orbit coupling is left out, which can move the gradients at and beside I. In our tests it moved some heavy elements' by next to nothing, and Bi's in Bi₂Se₃ by over half.", "Our tests had no ²H. Where water or a CH₃, NH₃ or NH₄ group turns, a measured coupling is an average, and can be far smaller.", "The remaining notes are on the crystal's structure and ground state.", "In a crystal of molecules, the gap in r²SCAN+rVV10 was typically 35 to 45% narrower than by G₀W₀ in our tests.", "With spin–orbit coupling a gap in r²SCAN+rVV10 is usually too narrow, so it needn't be nearer the real one than the gap without."], "caution": "Some of these results are doubtful; see the notes after them.", "values": {"sites": {"C1": {"Vzz_1e21_V_per_m2": 4.22, "asymmetry": 0.19}, "C2": {"Vzz_1e21_V_per_m2": 3.84, "asymmetry": 0.14}, "C3": {"Vzz_1e21_V_per_m2": 3.62, "asymmetry": 0.18}, "C4": {"Vzz_1e21_V_per_m2": 3.14, "asymmetry": 0.41}, "C5": {"Vzz_1e21_V_per_m2": -3.46, "asymmetry": 0.99}, "C6": {"Vzz_1e21_V_per_m2": 4.41, "asymmetry": 0.27}, "H1": {"Vzz_1e21_V_per_m2": 3.54, "asymmetry": 0.16, "isotope": "2H", "quadrupole_coupling_size_MHz": 0.245, "highest_NQR_line_MHz": 0.193}, "H2": {"Vzz_1e21_V_per_m2": 2.67, "asymmetry": 0.01, "isotope": "2H", "quadrupole_coupling_size_MHz": 0.184, "highest_NQR_line_MHz": 0.139}, "H3": {"Vzz_1e21_V_per_m2": 2.67, "asymmetry": 0.05, "isotope": "2H", "quadrupole_coupling_size_MHz": 0.185, "highest_NQR_line_MHz": 0.141}, "H4": {"Vzz_1e21_V_per_m2": 3.38, "asymmetry": 0.16, "isotope": "2H", "quadrupole_coupling_size_MHz": 0.233, "highest_NQR_line_MHz": 0.184}, "H5": {"Vzz_1e21_V_per_m2": 2.55, "asymmetry": 0.06, "isotope": "2H", "quadrupole_coupling_size_MHz": 0.176, "highest_NQR_line_MHz": 0.135}, "H6": {"Vzz_1e21_V_per_m2": 2.59, "asymmetry": 0.02, "isotope": "2H", "quadrupole_coupling_size_MHz": 0.179, "highest_NQR_line_MHz": 0.135}, "H7": {"Vzz_1e21_V_per_m2": 2.8, "asymmetry": 0.05, "isotope": "2H", "quadrupole_coupling_size_MHz": 0.194, "highest_NQR_line_MHz": 0.148}, "H8": {"Vzz_1e21_V_per_m2": 2.55, "asymmetry": 0.05, "isotope": "2H", "quadrupole_coupling_size_MHz": 0.176, "highest_NQR_line_MHz": 0.134}, "H9": {"Vzz_1e21_V_per_m2": 2.67, "asymmetry": 0.06, "isotope": "2H", "quadrupole_coupling_size_MHz": 0.184, "highest_NQR_line_MHz": 0.141}, "O1": {"Vzz_1e21_V_per_m2": 16.4, "asymmetry": 0.99, "isotope": "17O", "quadrupole_coupling_size_MHz": 10.1, "highest_NQR_line_MHz": 2.68}, "O2": {"Vzz_1e21_V_per_m2": -16.5, "asymmetry": 0.92, "isotope": "17O", "quadrupole_coupling_size_MHz": 10.2, "highest_NQR_line_MHz": 2.74}, "O3": {"Vzz_1e21_V_per_m2": -17.8, "asymmetry": 0.81, "isotope": "17O", "quadrupole_coupling_size_MHz": 11.0, "highest_NQR_line_MHz": 3.01}, "O4": {"Vzz_1e21_V_per_m2": -18.9, "asymmetry": 0.93, "isotope": "17O", "quadrupole_coupling_size_MHz": 11.7, "highest_NQR_line_MHz": 3.13}, "I": {"Vzz_1e21_V_per_m2": 108, "asymmetry": 0.03, "Vzz_axis": "towards a neighbouring C", "isotope": "127I", "quadrupole_coupling_size_MHz": 1788, "highest_NQR_line_MHz": 536}}}, "structure": {"cell": {"a": 6.002, "b": 10.562, "c": 11.637}, "sites": [["C", "4a", 0.0632, 0.1823, 0.1608], ["C", "4a", 0.1109, 0.7068, 0.8058], ["C", "4a", 0.1069, 0.3223, 0.1422], ["C", "4a", 0.1721, 0.6334, 0.6959], ["C", "4a", 0.1974, 0.8424, 0.8047], ["C", "4a", 0.2486, 0.9007, 0.6157], ["H", "4a", 0.0402, 0.98, 0.3067], ["H", "4a", 0.0691, 0.2059, 0.6809], ["H", "4a", 0.1012, 0.6551, 0.3705], ["H", "4a", 0.1413, 0.1339, 0.8556], ["H", "4a", 0.1213, 0.3389, 0.0494], ["H", "4a", 0.1642, 0.8922, 0.8852], ["H", "4a", 0.1632, 0.8593, 0.5425], ["H", "4a", 0.1876, 0.5328, 0.7172], ["H", "4a", 0.193, 0.004, 0.0952], ["O", "4a", 0.0054, 0.651, 0.6109], ["O", "4a", 0.0769, 0.8899, 0.3109], ["O", "4a", 0.071, 0.1546, 0.2825], ["O", "4a", 0.0973, 0.9085, 0.7119], ["I", "4a", 0.2382, 0.6136, 0.9589]], "relaxed_in": "r²SCAN+rVV10", "starting_structure": "a measured one from the Crystallography Open Database"}, "ground_state": {"method": "r²SCAN+rVV10", "program": "dft", "energy_above_hull_meV_per_atom": 263, "magnetic_order": "none"}, "notes_on_the_results": {"notes": ["Among the atoms of I, Vzz lies along 4 different directions.", "By Löwdin's projections, I's p orbital along the axis of Vzz holds 1.14 electrons, and the two across it 1.96 each on average. These counts move charge from anions to cations, so they compare only between sites with like neighbours, and to about 0.03 electron. In our tests such counts followed large changes of a gradient, but not always those of about 10%.", "Where the asymmetry is near 1, Vzz's sign and axis say little.", "The remaining notes are on the crystal's structure and ground state.", "The ground state's band edges weren't searched for again with spin–orbit coupling, so its gap with that may be too wide."]}, "run_times": {"this_property": ["r²SCAN+rVV10 single point with electric field gradients (80 atoms, 54 k-points): 37 s on 16 vCPUs (Intel Xeon).", "r²SCAN+rVV10 single point (80 atoms, 54 k-points): 71 s on 16 vCPUs (Intel Xeon).", "Together these used 29 vCPU-minutes."]}}